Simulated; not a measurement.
{"title": "Selective deposition: binding and first reactions of WF₆ [tungsten hexafluoride] on amorphous Si₃N₄ with 4.3 NH₂ and 4.3 NH per nm²", "notation": "A star marks what is bound to the surface.", "series": [{"series": "Selective deposition: WF₆ [tungsten hexafluoride] on each surface", "what_changes": "the surface"}, {"series": "Selective deposition: each precursor on amorphous Si₃N₄ with 4.3 NH₂ and 4.3 NH per nm²", "what_changes": "the precursor"}], "method": {"slab": "The slab was cut from a glass that learned NEP potentials quenched from the melt, and that r²SCAN+rVV10 relaxed to zero stress. Its lower part is held, and the cut bonds there are capped with H. The learned PET-MAD-S 1.6 annealed both the glass and the slab's top, and r²SCAN+rVV10 then chose among several forms. For this record DFT relaxed all but the 39 held atoms of the slab's 105 (Si₃₁N₄₆H₂₈), in a periodic cell of 10.73 by 10.87 Å at 87° (1.16 nm²) that is 27.5 Å high.", "dft": "Plane-wave PAW DFT, with a cutoff of 570 eV (around which the plane waves fade out), the Γ point alone, Gaussian smearing of 0.01 eV and a dipole correction. Each gas is one molecule in a box, at the same cutoff. Structures were converged on r²SCAN+rVV10's own forces, to 0.03 eV/Å unless a doubt says otherwise, by our optimiser, in which a learned potential only chooses the next point. Each energy is then a single point with a search for lower electronic states, magnetic ones included. The values in HSE06-D3(BJ), optB88-vdW, rev-vdW-DF2 and ωB97M-V are such single points on r²SCAN+rVV10's structures, and not those methods' own minima or saddles. ωB97M-V was run only where r²SCAN+rVV10 gives the slab a gap of over 1.2 eV in all the states concerned.", "search_for_poses": "Poses of the whole molecule were proposed by the learned potential PET-MAD-S 1.6.0 and another learned potential, from 240 starts and by brief heating. DFT relaxed 6 of the lowest. The bound state is the lowest that stayed whole, of those and of the reactions' own starts, and a lower one may exist.", "search_for_reactions": "The sorts of reaction were chosen by rule, from the molecule's groups and the face's sites. Each was searched with the potential PET-MAD (PET-MAD-S 1.6, learned from r²SCAN without spin), with D3(BJ) added, from many docked starts at a few sites of each kind and from the lowest poses, by climbing from half-made bonds and by driving them. A second search with a learned potential proposed further paths. DFT followed the likeliest paths of the likeliest sorts, going by their tops and by how firmly their products are held. A product is its own path's, and a lower one may lie at another site. A saddle has a negative curvature in DFT, and was followed down on both sides. No barrier was searched for between the gas, the bound state and a path's own start. A lower path, or another reaction altogether, may exist.", "warnings": "The optimiser's points go through the program's interface for dynamics, which can warn of a trajectory's energy whenever the search jumps to an unrelated structure. A real change of electronic state at a given structure shows against its single point, and is then listed as a doubt.", "states": "All of these are r²SCAN+rVV10's, unless a key names another method. An atom's number is its place in the cell, and a bonded neighbour is any atom within about 1.3 times the sum of the covalent radii, which at a saddle can be a mere contact. Energies count from the surface before the step, with any arriving gas far away. An imaginary wavenumber is from DFT's curvature along a direction that the optimiser's model gave, so its size is a lower limit. A slab's gap and edges are those of the whole thin slab at its k-points, surface states and underside included, so they aren't the material's own. Where a molecule has no bound empty level, its LUMO is a state of its box. The dipole is the whole cell's, and is positive where its positive end is on top. Lists of vibrations hold the other atoms still, and so can give a smaller imaginary one. Positions are those of the molecule and the atoms that hold it, with the vacuum along +z."}, "known_errors": ["This method's transition states missed our check against measurements: r²SCAN+rVV10 put 18 of 19, mostly of small molecules on silicon and metals, lower against the gas than experiments do, and was off by 0.38 eV on average (76% of their mean size, or 3.7 decades in a rate at 250 °C), and rev-vdW-DF2 by 0.30 eV (59%). A second check judged r²SCAN+rVV10's mean errors by pass marks that we fixed beforehand. Its measurements are mostly of small molecules, and its desorptions mostly of weakly bound ones, near 200 K. The 55 free-energy barriers to desorption from metals were 22% off, mostly too high, which passes, but is no better than guessing one value for all (rev-vdW-DF2 was 30% off, mostly too low, and misses). Without Au and Ag r²SCAN+rVV10's error is 32%, which would miss. The 31 on bare oxides and graphite were 18% off, which passes (rev-vdW-DF2 was 29% off, and misses). The 20 prefactors of desorption were 1.5 decades off, mostly too high, which only just passes, but is no better than guessing one value for all. The 16 free-energy barriers to a first reaction on metals were 26% off, mostly too low, which misses (rev-vdW-DF2 was 26% off, mostly too low, and misses). The 14 free-energy barriers to a layer's decomposition on metals were 51% off, mostly too high, which misses, and is no better than guessing one value for all (rev-vdW-DF2 was 50% off, and misses). The worst was four times too high, in a perfect layer that left its fragments no free site, and 3 more layers gave no value. The 10 chances that a precursor reacts at a collision were 4.2 decades off, too high in 8, which misses, and is no better than guessing one value for all (rev-vdW-DF2 was 4.0 decades off, too high in 8, and misses). About half of those references are our estimates from the dose that saturates a face, whereas the calculation is for its best site. The 12 chances that H₂ or CH₄ reacts at a collision with a metal were 1.6 decades off, too high in 12, which passes (rev-vdW-DF2 was 1.0 decades off, too high in 10, and passes). The 43 full layers' densities were 27% off, which misses. On metals the outcome was right for 42 of 43 molecules that react on heating, and 18 of 27 that leave whole, which misses. Another 5 of its slowest cases hadn't ended. No rate was checked for a precursor of Mo, Ru or Hf, on a native oxide, or for any precursor on a layer.", "In r²SCAN+rVV10, 39 bound states moved by 0.02 eV on average (1% of the binding), and by 0.2 eV at most. The tops of 34 fastest reactions moved by 0.11 eV (11% of the barrier): four were lower by 0.1 to 0.5 eV, and three were higher, the worst by 0.8 and 1.2 eV. Once a slower reaction's top fell by 0.5 eV, which made it the fastest. Both searches share their potentials and their rules for sites, so they can miss the same path.", "Outside the rates, energies are electronic ones, extrapolated to no smearing, with no zero-point, thermal or entropy terms and no spin–orbit coupling. They hold for this slab and coverage, and the slab's size wasn't varied for this case.", "The face is one ideal slab, without steps, defects or impurities other than any that its description names, and it carries one such molecule in each cell.", "These are calculated steps on ideal slabs, and no forecast of whether or where a film grows, even where the methods agree. A rule that we built on such steps called 22 of 50 published cases of selective deposition rightly (44%), where always saying “no selectivity” gets 25.", "The Si₃N₄ slab isn't in its lowest form. The values here count from the slab as it was prepared, unless they say otherwise."], "doubts": ["This is one patch of 1.2 nm² of one glass, whose sites differ from each other and from other patches'. Its top has tetrahedra that share an edge, which may be unusually reactive.", "Some of these results are doubtful; see the notes after them."], "binding": {"value": {"quantity": "adsorption energy, which is negative where it binds. With its sign turned it's the barrier to desorption, if none lies in the way of adsorption", "eV": {"r²SCAN+rVV10": -1.37, "HSE06-D3(BJ)": -1.27, "optB88-vdW": -1.21, "rev-vdW-DF2": -1.05, "ωB97M-V": -1.33}, "agreement": "The slab's 5 methods with dispersion agree on the sign, and span 0.32 eV, or 23% of r²SCAN+rVV10's value."}, "relaxed_poses_above_the_lowest_in_r²SCAN+rVV10_eV": "0.00, 0.00, 0.22, 0.23, 0.29, 0.90. These are the relaxations' own energies, before any search for a lower magnetic state.", "held_by": "1 bond between its F and the face's Si, 2 bonds between its W and the face's N and 3 hydrogen bonds between its F and the face's H", "shortest_distances_Å": {"its F to the face's Si": 1.81, "its W to the face's N": 2.18, "its F to the face's H": 2.08}, "its_most_stretched_bond": "W–F, by 23%", "states": {"the surface alone": {"bonded_neighbours_Å": {"Si69": "N50 1.73, N70 1.74, N72 1.74, N57 1.78, Si59 2.41", "N70": "Si69 1.74, Si60 1.78, Si71 1.79"}, "bader_charges_e": {"Si69": 3.18, "N70": -2.39}, "gap_eV": {"r²SCAN+rVV10": 3.77, "HSE06-D3(BJ)": 4.4}, "band_edges_from_the_vacuum_eV": {"r²SCAN+rVV10": {"highest_filled": -4.53, "lowest_empty": -0.76}, "HSE06-D3(BJ)": {"highest_filled": -5.15, "lowest_empty": -0.75}}, "dipole_e_Å": 0.48}, "the free molecule": {"bonded_neighbours_Å": {"W106": "F110 1.84, F107 1.84, F109 1.84, F108 1.84, F112 1.84, F111 1.84", "F108": "W106 1.84"}, "bader_charges_e": {"W106": 3.51, "F108": -0.58}, "homo_lumo_gap_eV": {"r²SCAN+rVV10": 5.94, "HSE06-D3(BJ)": 7.38}}, "the bound molecule": {"bonded_neighbours_Å": {"Si69": "N72 1.73, N57 1.78, N50 1.86, N70 1.86, F108 1.81, Si59 2.48", "N70": "Si71 1.80, Si69 1.86, Si60 1.90, W106 2.18", "W106": "F110 1.86, F107 1.87, F109 1.87, F112 1.90, F111 1.91, F108 2.26, N70 2.18, N103 2.31", "F108": "Si69 1.81, W106 2.26"}, "bader_charges_e": {"Si69": 3.21, "N70": -2.15, "W106": 3.3, "F108": -0.81, "sum over the atoms from the gas": -0.63}, "gap_eV": {"r²SCAN+rVV10": 1.2, "HSE06-D3(BJ)": 2.13}, "dipole_e_Å": -0.26}}, "vibrations": {"method": "r²SCAN+rVV10, harmonic, with imaginary wavenumbers written as negative", "moving_atoms": "H4F6N2Si2W", "zero_point_energy_less_the_reactants_eV": 0.12, "wavenumbers_per_cm": [3564, 3462, 3449, 3445, 1566, 1174, 1013, 924, 912, 848, 774, 747, 713, 672, 665, 630, 621, 604, 596, 580, 565, 554, 527, 521, 494, 490, 433, 412, 370, 368, 358, 340, 324, 313, 306, 290, 260, 229, 176, 160, 128, 111, 97, 64, 59]}, "positions_Å": "N50 1.02 9.69 11.77; N57 3.03 7.96 12.16; Si59 -0.11 8.58 12.46; Si60 4.42 10.70 12.21; Si69 2.20 9.21 13.12; N70 2.93 10.90 13.36; Si71 1.84 12.31 13.11; N72 0.76 8.71 13.94; W106 3.34 11.04 15.50; F107 3.06 12.11 17.01; F108 3.22 8.96 14.60; F109 1.69 10.28 15.93; F110 3.93 9.89 16.84; F111 4.15 12.69 15.01; F112 5.11 10.60 14.93"}, "reactions": [{"sort": "exchange of its F with the face's N–H", "equation": "N–H* + WF₆ → N–WF₅* + HF", "reacting_bonds": {"where_the_path's_search_began": "at an NH₂ bonded to one Si, with the proton brought to an NH₂ bonded to one Si", "bonds_to_form": ["W106–N97"], "bonds_to_break": ["N97–H99", "W106–F107"], "pairs_that_the_search_drew_together": ["H99–F107", "H99–N103"]}, "outcome": "Two saddles were found on the path.", "doubts": ["Some of these results are doubtful; see the notes after them."], "values": [{"quantity": "barrier, from the bound molecule to the highest saddle", "eV": {"r²SCAN+rVV10": 0.93, "HSE06-D3(BJ)": 0.63, "optB88-vdW": 0.72, "rev-vdW-DF2": 0.73}, "agreement": "The slab's 4 methods with dispersion span 0.30 eV, or 32% of r²SCAN+rVV10's value."}, {"quantity": "energy of the highest saddle, from the reactants apart", "eV": {"r²SCAN+rVV10": -0.44, "HSE06-D3(BJ)": -0.64, "optB88-vdW": -0.49, "rev-vdW-DF2": -0.32}, "agreement": "The slab's 4 methods with dispersion agree on the sign, and span 0.32 eV, or 73% of r²SCAN+rVV10's value."}, {"quantity": "reaction energy with all the products on the surface, from the reactants apart", "eV": {"r²SCAN+rVV10": -0.49, "HSE06-D3(BJ)": -0.71, "optB88-vdW": -0.56, "rev-vdW-DF2": -0.39}, "agreement": "The slab's 4 methods with dispersion agree on the sign, and span 0.32 eV, or 65% of r²SCAN+rVV10's value."}, {"quantity": "reaction energy with the by-product in the gas, from the reactants apart", "eV": {"r²SCAN+rVV10": -0.14, "HSE06-D3(BJ)": -0.44, "optB88-vdW": -0.24, "rev-vdW-DF2": -0.11}, "agreement": "The slab's 4 methods with dispersion agree on the sign, and span 0.33 eV, or 236% of r²SCAN+rVV10's value."}, {"quantity": "desorption energy of the by-product, which includes the surface's relaxation afterwards, with no barrier searched for", "eV": {"r²SCAN+rVV10": 0.35, "HSE06-D3(BJ)": 0.27, "optB88-vdW": 0.32, "rev-vdW-DF2": 0.28}, "agreement": "The slab's 4 methods with dispersion agree on the sign, and span 0.08 eV, or 23% of r²SCAN+rVV10's value."}], "notes": ["Where two minima follow each other on the path, the saddle between them wasn't located. They can differ in conformation or in bonding."], "states": [{"state": "the path's start", "is": "a minimum", "energy_eV": -1.14, "lengths_Å": {"W106–N97": 2.29, "N97–H99": 1.02, "W106–F107": 1.88, "H99–F107": 2.58, "H99–N103": 2.29}, "bonded_neighbours_Å": {"N97": "H98 1.02, H99 1.02, Si63 1.84, W106 2.29", "H99": "N97 1.02", "N103": "H105 1.01, H104 1.01, Si71 1.73", "W106": "F109 1.86, F108 1.87, F112 1.87, F110 1.88, F111 1.88, F107 1.88, N97 2.29", "F107": "W106 1.88"}, "bader_charges_e": {"N97": -1.45, "H99": 0.42, "N103": -1.55, "W106": 3.41, "F107": -0.64, "sum over the atoms from the gas": -0.31}, "gap_eV": {"r²SCAN+rVV10": 1.0, "HSE06-D3(BJ)": 1.95}, "dipole_e_Å": -0.16}, {"state": "saddle 1", "is": "a saddle", "energy_eV": -0.67, "lengths_Å": {"W106–N97": 2.13, "N97–H99": 1.34, "W106–F107": 1.94, "H99–F107": 2.36, "H99–N103": 1.32}, "angles_deg": {"H99–N97–W106": 103, "F107–W106–N97": 76}, "imaginary_wavenumber_per_cm": 1116, "bonded_neighbours_Å": {"N97": "H98 1.02, H99 1.34, Si63 1.79, W106 2.13", "H99": "N103 1.32, N97 1.34", "N103": "H105 1.01, H104 1.02, H99 1.32, Si71 1.80", "W106": "F110 1.87, F109 1.87, F111 1.88, F112 1.89, F108 1.90, F107 1.94, N97 2.13", "F107": "W106 1.94"}, "bader_charges_e": {"N97": -1.59, "H99": 0.5, "N103": -1.46, "W106": 3.4, "F107": -0.67}, "gap_eV": {"r²SCAN+rVV10": 1.37, "HSE06-D3(BJ)": 2.31}, "dipole_e_Å": -0.28}, {"state": "intermediate 1", "is": "a minimum", "energy_eV": -1.25, "lengths_Å": {"W106–N97": 1.98, "N97–H99": 3.08, "W106–F107": 1.98, "H99–F107": 3.29, "H99–N103": 1.05}, "bonded_neighbours_Å": {"N97": "H98 1.02, Si63 1.74, W106 1.98", "H99": "N103 1.05", "N103": "H105 1.02, H104 1.04, H99 1.05, Si71 1.83", "W106": "F110 1.88, F111 1.89, F109 1.89, F108 1.92, F112 1.94, F107 1.98, N97 1.98", "F107": "W106 1.98"}, "bader_charges_e": {"N97": -1.61, "H99": 0.49, "N103": -1.44, "W106": 3.36, "F107": -0.7}, "gap_eV": {"r²SCAN+rVV10": 2.13, "HSE06-D3(BJ)": 3.12}, "dipole_e_Å": -0.52}, {"state": "intermediate 2", "is": "a minimum", "energy_eV": -1.25, "lengths_Å": {"W106–N97": 1.98, "N97–H99": 2.85, "W106–F107": 1.98, "H99–F107": 1.74, "H99–N103": 1.04}}, {"state": "saddle 2", "is": "a saddle", "energy_eV": -0.44, "lengths_Å": {"W106–N97": 1.92, "N97–H99": 3.68, "W106–F107": 3.58, "H99–F107": 0.98, "H99–N103": 1.64}, "angles_deg": {"H99–N97–W106": 71, "F107–W106–N97": 90}, "imaginary_wavenumber_per_cm": 188, "bonded_neighbours_Å": {"N97": "H98 1.02, Si63 1.79, W106 1.92", "H99": "F107 0.98", "N103": "H105 1.01, H104 1.01, Si71 1.74", "W106": "F112 1.85, F110 1.85, F108 1.86, F111 1.87, F109 1.88, N97 1.92", "F107": "H99 0.98"}, "bader_charges_e": {"N97": -1.54, "H99": 0.7, "N103": -1.53, "W106": 3.33, "F107": -0.79}, "gap_eV": {"r²SCAN+rVV10": 1.03, "HSE06-D3(BJ)": 1.98}, "dipole_e_Å": -0.28}, {"state": "the path's end", "is": "a minimum", "energy_eV": -0.49, "lengths_Å": {"W106–N97": 1.92, "N97–H99": 3.87, "W106–F107": 3.79, "H99–F107": 0.97, "H99–N103": 1.68}, "bonded_neighbours_Å": {"N97": "H98 1.02, Si63 1.80, W106 1.92", "H99": "F107 0.97", "N103": "H105 1.01, H104 1.01, Si71 1.74", "W106": "F112 1.84, F108 1.86, F110 1.86, F111 1.86, F109 1.88, N97 1.92", "F107": "H99 0.97"}, "bader_charges_e": {"N97": -1.56, "H99": 0.71, "N103": -1.53, "W106": 3.34, "F107": -0.79}, "gap_eV": {"r²SCAN+rVV10": 0.91, "HSE06-D3(BJ)": 1.84}, "dipole_e_Å": -0.31}, {"state": "the surface after the step", "is": "a minimum", "lengths_Å": {"W106–N97": 1.9}, "bonded_neighbours_Å": {"N97": "H98 1.03, Si63 1.81, W106 1.90", "N103": "H104 1.01, H105 1.01, Si71 1.72", "W106": "F112 1.85, F110 1.86, F108 1.86, F111 1.89, F109 1.89, N97 1.90"}, "bader_charges_e": {"N97": -1.54, "N103": -1.55, "W106": 3.32}, "gap_eV": {"r²SCAN+rVV10": 0.9, "HSE06-D3(BJ)": 1.8}, "band_edges_from_the_vacuum_eV": {"r²SCAN+rVV10": {"highest_filled": -5.6, "lowest_empty": -4.69}, "HSE06-D3(BJ)": {"highest_filled": -6.23, "lowest_empty": -4.43}}, "dipole_e_Å": -0.23}, {"state": "the leaving gas", "is": "a molecule of HF", "lengths_Å": {"H99–F107": 0.92}, "bonded_neighbours_Å": {"H99": "F107 0.92", "F107": "H99 0.92"}, "bader_charges_e": {"H99": 0.72, "F107": -0.72}, "homo_lumo_gap_eV": {"r²SCAN+rVV10": 9.74, "HSE06-D3(BJ)": 10.74}}], "vibrations_at_its_top": {"method": "r²SCAN+rVV10, harmonic, with imaginary wavenumbers written as negative", "moving_atoms": "H8F6N3W", "zero_point_energy_less_the_reactants_eV": -0.03, "wavenumbers_per_cm": [3673, 3585, 3563, 3496, 3427, 3424, 3402, 2873, 1579, 1551, 1224, 1124, 1078, 1056, 1037, 866, 838, 779, 715, 689, 681, 668, 657, 643, 638, 611, 606, 573, 525, 507, 461, 397, 345, 332, 327, 298, 288, 283, 262, 229, 215, 203, 175, 149, 140, 114, 104, 93, 81, 57, 46, 39, 32, -192]}, "positions_Å": {"saddle 2": "Si63 1.44 4.26 12.34; Si71 1.31 1.39 13.23; N97 1.37 5.08 13.94; H98 0.45 5.51 14.06; H99 2.66 1.94 15.36; N103 1.10 1.68 14.93; H104 0.83 0.84 15.44; H105 0.48 2.44 15.20; W106 2.51 5.48 15.44; F107 3.62 2.08 15.53; F108 1.12 6.50 16.15; F109 3.88 5.49 16.72; F110 1.84 4.11 16.50; F111 3.17 7.16 14.97; F112 3.77 4.68 14.35", "the surface after the step": "Si63 1.46 4.23 12.32; Si71 1.26 1.40 13.24; N97 1.59 5.11 13.90; H98 1.09 6.00 13.73; N103 0.75 1.85 14.81; H104 1.49 1.90 15.51; H105 0.00 1.30 15.19; W106 2.78 5.10 15.38; F108 2.20 6.84 15.70; F109 3.96 5.43 16.81; F110 1.61 4.42 16.64; F111 4.26 5.63 14.33; F112 3.35 3.36 15.11"}, "notes_on_the_results": {"doubts": ["At saddle 2 none of the step's own bonds is clearly forming or breaking: each is either well beyond a bond's length or little changed by the unstable mode, in which H93 moves most. So it's either a very loose saddle or that of another motion on the way, such as a group's turning. Values that rest on it are this path's, and a better path may lie lower."]}}, {"sort": "scission of its W–F bond", "equation": "WF₆ → WF₅* + F*, opening one of the face's Si–N bonds", "reacting_bonds": {"where_the_path's_search_began": "with the molecule's W brought to an NH bonded to two Si, and its F to a Si atom bonded to four N and one Si, across the bond between those", "bonds_to_form": ["W106–N72", "F108–Si69"], "bonds_to_break": ["W106–F108", "N72–Si69"]}, "outcome": "One saddle was found on the path.", "doubts": ["Some of these results are doubtful; see the notes after them."], "values": [{"quantity": "barrier, from the bound molecule to the highest saddle", "eV": {"r²SCAN+rVV10": 0.83, "HSE06-D3(BJ)": 0.77, "optB88-vdW": 0.74, "rev-vdW-DF2": 0.73}, "agreement": "The slab's 4 methods with dispersion span 0.10 eV, or 12% of r²SCAN+rVV10's value."}, {"quantity": "energy of the highest saddle, from the reactants apart", "eV": {"r²SCAN+rVV10": -0.54, "HSE06-D3(BJ)": -0.49, "optB88-vdW": -0.47, "rev-vdW-DF2": -0.32}, "agreement": "The slab's 4 methods with dispersion agree on the sign, and span 0.22 eV, or 41% of r²SCAN+rVV10's value."}, {"quantity": "reaction energy with all the products on the surface, from the reactants apart", "eV": {"r²SCAN+rVV10": -1.63, "HSE06-D3(BJ)": -1.67, "optB88-vdW": -1.66, "rev-vdW-DF2": -1.44}, "agreement": "The slab's 4 methods with dispersion agree on the sign, and span 0.23 eV, or 14% of r²SCAN+rVV10's value."}], "states": [{"state": "the saddle", "is": "a saddle", "energy_eV": -0.54, "lengths_Å": {"W106–N72": 1.97, "F108–Si69": 1.76, "W106–F108": 2.28, "N72–Si69": 2.1}, "angles_deg": {"F108–W106–N72": 66, "Si69–N72–W106": 104, "W106–F108–Si69": 104, "N72–Si69–F108": 74}, "imaginary_wavenumber_per_cm": 56, "bonded_neighbours_Å": {"Si69": "F108 1.76, N50 1.77, N70 1.79, N57 1.79, N72 2.10", "N72": "H90 1.06, Si59 1.79, Si69 2.10, W106 1.97", "W106": "F112 1.86, F107 1.86, F109 1.86, F111 1.88, F110 1.89, F108 2.28, N72 1.97", "F108": "Si69 1.76, W106 2.28"}, "bader_charges_e": {"Si69": 3.2, "N72": -1.73, "W106": 3.34, "F108": -0.83, "sum over the atoms from the gas": -0.56}, "gap_eV": {"r²SCAN+rVV10": 0.91, "HSE06-D3(BJ)": 1.79}, "dipole_e_Å": -0.18}, {"state": "the path's end", "is": "a minimum", "energy_eV": -1.63, "lengths_Å": {"W106–N72": 1.89, "F108–Si69": 1.6, "W106–F108": 3.28, "N72–Si69": 3.23}, "bonded_neighbours_Å": {"Si69": "F108 1.60, N50 1.71, N70 1.74, N57 1.77", "N72": "H90 1.04, Si59 1.79, W106 1.89", "W106": "F112 1.84, F111 1.86, F110 1.87, F107 1.88, F109 1.89, N72 1.89", "F108": "Si69 1.60"}, "bader_charges_e": {"Si69": 3.24, "N72": -1.56, "W106": 3.33, "F108": -0.88, "sum over the atoms from the gas": -0.72}, "gap_eV": {"r²SCAN+rVV10": 1.37, "HSE06-D3(BJ)": 2.26}, "dipole_e_Å": -0.45}], "notes_on_the_results": {"doubts": ["Its top has no imaginary vibration among the atoms that were moved, so it's very flat, or needs more of the face to move.", "At the path's start W106–F108 parted already. No saddle was located for that, and one may lie higher."]}}], "rates": {"about": "Rates are by transition-state theory, from each named method's energies on r²SCAN+rVV10's structures, with a value for each temperature. The spread is the range of the methods' logarithms. rev-vdW-DF2 and optB88-vdW are close kin, so their agreement shows little. Gases are ideal, with their translation, rigid rotation, symmetry number and spin. Calculated vibrations are r²SCAN+rVV10's harmonic ones, of the whole molecule and of the surface's light atoms that it engages. A small imaginary one counts as real, and any under 50 cm⁻¹ is raised to that. Estimated vibrations come from a rule of ours, which turns a gas's rigid motions into soft vibrations and is fitted to calculated ones, so their prefactors are only typical ones. On 919 calculated states, most of them outside that fit, it misses the free energy's thermal part by 12% on average (about 13-fold in a rate at 280 °C), and by far more with bulky ligands, so it's shifted to match a like calculated state where there is one. Every site is taken to cover 0.2 nm², to match the calculated one, to ignore its neighbours and to trap each molecule that strikes it while it's empty. Desorption follows from that by detailed balance. “At once” marks a constant over kT/h, about 10¹³ s⁻¹, where this theory fails and no spread is given. A reaction's rate is how fast an unreacted site is converted for good, if that were its only reaction. A product can fall back until its by-product leaves, or until a further step uses it up, which is assumed to take a second. Only the time that a site spends unreacted is counted, so a rate can exceed that step's. The rate includes the wait for a molecule, so it can't exceed the collisions, and methods that all reach that limit may still differ on the barrier. Tunnelling, other conformers and a weakly bound molecule's free gliding are left out, so the spread isn't the whole error. These are single steps on an ideal face, and not rates of growth.", "celsius": [150, 250, 350, 450], "gas_pressure_Pa": 10, "log10_collisions_with_a_site_per_second": [4.2, 4.1, 4.1, 4.1], "the_whole_molecule": {"vibrations": "calculated", "entropy_of_adsorption_J_per_mol_K_at_250_C_and_1_bar": -212, "desorption": {"log10_prefactor_per_second_at_250_C": 19.0, "arrhenius_activation_energy_eV_at_250_C": {"r²SCAN+rVV10": 1.24, "rev-vdW-DF2": 0.91, "optB88-vdW": 1.07, "HSE06-D3(BJ)": 1.13, "ωB97M-V": 1.2}, "log10_rate_constant_per_second": {"r²SCAN+rVV10": [4.2, 7.1, 9.0, 10.3], "rev-vdW-DF2": [8.1, 10.2, 11.6, 12.6], "optB88-vdW": [6.2, 8.6, 10.3, 11.4], "HSE06-D3(BJ)": [5.5, 8.1, 9.8, 11.0], "ωB97M-V": [4.7, 7.4, 9.3, 10.6], "spread": [3.9, 3.1, 2.6, 2.3]}}, "log10_share_of_sites_taken_if_it_did_not_react": {"r²SCAN+rVV10": [-0.3, -2.9, -4.9, -6.3], "rev-vdW-DF2": [-3.9, -6.0, -7.5, -8.5], "optB88-vdW": [-2.0, -4.5, -6.2, -7.4], "HSE06-D3(BJ)": [-1.3, -3.9, -5.7, -7.0], "ωB97M-V": [-0.6, -3.3, -5.2, -6.5], "spread": [3.6, 3.1, 2.6, 2.2]}}, "reactions": [{"equation": "N–H* + WF₆ → N–WF₅* + HF", "vibrations": "calculated", "over_its_transition_state_from_the_bound_molecule": {"log10_prefactor_per_second_at_250_C": 15.9, "arrhenius_activation_energy_eV_at_250_C": {"r²SCAN+rVV10": 0.86, "rev-vdW-DF2": 0.66, "optB88-vdW": 0.65, "HSE06-D3(BJ)": 0.56}, "log10_rate_constant_per_second": {"r²SCAN+rVV10": [5.6, 7.6, 8.9, 9.9], "rev-vdW-DF2": [8.0, 9.5, 10.6, 11.3], "optB88-vdW": [8.2, 9.6, 10.6, 11.4], "HSE06-D3(BJ)": [9.3, 10.5, 11.4, 12.0], "spread": [3.7, 2.9, 2.5, 2.1]}}, "log10_reverse_rate_constant_per_second": {"r²SCAN+rVV10": [12.4, 12.5, 12.5, 12.6], "rev-vdW-DF2": [12.1, 12.3, 12.4, 12.4], "optB88-vdW": [12.2, 12.3, 12.4, 12.5], "HSE06-D3(BJ)": [12.1, 12.3, 12.4, 12.5], "spread": [0.3, 0.2, 0.1, 0.2]}, "desorption_of_its_by_product": {"log10_prefactor_per_second_at_250_C": 15.4, "arrhenius_activation_energy_eV_at_250_C": {"r²SCAN+rVV10": 0.27}, "log10_rate_constant_per_second": {"r²SCAN+rVV10": [12.3, 12.9, "at once", "at once"], "rev-vdW-DF2": ["at once", "at once", "at once", "at once"], "optB88-vdW": [12.6, "at once", "at once", "at once"], "HSE06-D3(BJ)": ["at once", "at once", "at once", "at once"]}}, "log10_chance_that_a_colliding_molecule_reacts_before_it_leaves": {"r²SCAN+rVV10": [0.0, -0.2, -0.4, -0.6], "rev-vdW-DF2": [-0.3, -0.7, -1.1, -1.3], "optB88-vdW": [0.0, 0.0, -0.2, -0.4], "HSE06-D3(BJ)": [0.0, 0.0, 0.0, 0.0], "spread": [0.3, 0.7, 1.1, 1.3]}, "log10_rate_per_site_per_second_if_it_were_the_only_reaction": {"r²SCAN+rVV10": [4.1, 4.0, 3.7, 3.5], "rev-vdW-DF2": [3.8, 3.4, 3.0, 2.8], "optB88-vdW": [4.2, 4.1, 3.9, 3.7], "HSE06-D3(BJ)": [4.2, 4.1, 4.1, 4.0], "spread": [0.4, 0.7, 1.1, 1.2]}}, {"equation": "WF₆ → WF₅* + F*, opening one of the face's Si–N bonds", "note": "By r²SCAN+rVV10 at 250 °C its product mostly falls back, so its rate rests on the assumed further step, and would be higher if that is quicker.", "vibrations": "calculated and estimated", "over_its_transition_state_from_the_bound_molecule": {"log10_prefactor_per_second_at_250_C": 15.9, "arrhenius_activation_energy_eV_at_250_C": {"r²SCAN+rVV10": 0.82, "rev-vdW-DF2": 0.72, "optB88-vdW": 0.72, "HSE06-D3(BJ)": 0.76}, "log10_rate_constant_per_second": {"r²SCAN+rVV10": [6.1, 8.0, 9.3, 10.2], "rev-vdW-DF2": [7.4, 9.0, 10.1, 10.9], "optB88-vdW": [7.3, 8.9, 10.0, 10.9], "HSE06-D3(BJ)": [6.8, 8.6, 9.7, 10.6], "spread": [1.3, 1.0, 0.8, 0.7]}}, "log10_reverse_rate_constant_per_second": {"r²SCAN+rVV10": [-0.1, 2.5, 4.2, 5.5], "rev-vdW-DF2": [-0.4, 2.2, 3.9, 5.2], "optB88-vdW": [-1.2, 1.6, 3.4, 4.8], "HSE06-D3(BJ)": [-1.1, 1.7, 3.5, 4.9], "spread": [1.1, 0.9, 0.8, 0.7]}, "log10_rate_of_first_reaching_its_product_per_site_per_second": {"r²SCAN+rVV10": [4.2, 4.1, 3.9, 3.7], "rev-vdW-DF2": [3.4, 2.9, 2.6, 2.4], "optB88-vdW": [4.1, 3.9, 3.7, 3.4], "HSE06-D3(BJ)": [4.2, 4.0, 3.8, 3.5], "spread": [0.8, 1.2, 1.3, 1.3]}, "log10_rate_per_site_per_second_if_it_were_the_only_reaction": {"r²SCAN+rVV10": [4.2, 2.6, 0.2, -1.5], "rev-vdW-DF2": [3.3, 0.8, -1.3, -2.8], "optB88-vdW": [4.1, 2.8, 0.4, -1.3], "HSE06-D3(BJ)": [4.2, 2.9, 0.5, -1.2], "spread": [0.9, 2.1, 1.8, 1.6]}}]}, "notes_on_the_results": {"doubts": ["The bound molecule has a bond far longer than in the gas (W–F, by 23%), so it's only loosely called whole."]}, "run_times": ["placing of the adsorbate's starts, by geometry alone: 4 s on 4 vCPUs (Intel Xeon).", "relaxations with a learned potential, and not DFT, 2 runs (112 atoms): 2 to 44 s each on one shared H100.", "anneals by molecular dynamics, and relaxations with a learned potential, and not DFT, 3 runs (110 to 112 atoms): 21 to 77 s each on one shared H100.", "search for poses with the learned potential PET-MAD-S 1.6.0 and D3 (112 atoms): 1,410 s on 16 vCPUs (AMD EPYC).", "r²SCAN+rVV10 relaxation, with the learned potential PET-MAD choosing the steps, 11 runs (105 to 112 atoms): 33 to 342 s each on 16 vCPUs (AMD EPYC, Intel Xeon).", "r²SCAN+rVV10 single point, with a search for lower electronic states, 15 runs (105 to 112 atoms): 32 to 258 s each on 16 vCPUs (AMD EPYC, Intel Xeon).", "r²SCAN+rVV10 relaxation of a molecule in the DFT code, with the learned potential PET-MAD choosing the steps, 2 runs (2 to 7 atoms): 23 to 47 s each on 8 vCPUs (AMD EPYC, Intel Xeon).", "r²SCAN+rVV10 single point of a molecule in the DFT code, with a search for lower electronic states, 2 runs (2 to 7 atoms): 30 to 40 s each on 8 vCPUs (AMD EPYC, Intel Xeon).", "search for the step's paths with the learned potential PET-MAD and D3(BJ), 2 runs (112 atoms): 3,394 to 4,010 s each on 32 vCPUs (AMD EPYC, Intel Xeon).", "first guesses at the step's saddles with the learned potential PET-MAD and D3(BJ), 2 runs (112 atoms): 377 to 450 s each on 16 vCPUs (AMD EPYC).", "searches for saddles and their ends with a learned potential, and not DFT, 6 runs (112 atoms): 29 to 252 s each on one shared H100.", "turning groups about their bonds, with no energies, 2 runs: 4 s each on 4 vCPUs (Intel Xeon).", "checks of the proposed structures with the learned potential PET-MAD and D3(BJ), 2 runs (112 atoms): 423 s each on 8 vCPUs (AMD EPYC).", "r²SCAN+rVV10 search for saddles and their ends in the DFT code, with the learned potential PET-MAD choosing the steps, 2 runs (112 atoms): 531 to 573 s each on 32 vCPUs (AMD EPYC).", "rev-vdW-DF2 single point of a molecule in the DFT code, with a search for lower electronic states, 2 runs (2 to 7 atoms): 12 to 32 s each on 8 vCPUs (AMD EPYC, Intel Xeon).", "optB88-vdW single point of a molecule in the DFT code, with a search for lower electronic states, 2 runs (2 to 7 atoms): 31 to 42 s each on 8 vCPUs (Intel Xeon).", "HSE06-D3(BJ) single point of a molecule in the DFT code, with a search for lower electronic states (7 atoms): 13 s on one H200.", "rev-vdW-DF2 single point, with a search for lower electronic states, 2 runs (105 to 112 atoms): 26 to 41 s each on 16 vCPUs (AMD EPYC).", "optB88-vdW single point, with a search for lower electronic states, 2 runs (105 to 112 atoms): 24 to 46 s each on 16 vCPUs (AMD EPYC).", "HSE06-D3(BJ) single point, with a search for lower electronic states (105 atoms): 16 s on one H200.", "rev-vdW-DF2 single points on 3 structures in the DFT code, with a search for lower electronic states (112 atoms): 167 s on 16 vCPUs (Intel Xeon).", "optB88-vdW single points on 3 structures in the DFT code, with a search for lower electronic states (112 atoms): 184 s on 16 vCPUs (Intel Xeon).", "HSE06-D3(BJ) single points on 3 structures in the DFT code, with a search for lower electronic states (112 atoms): 39 s on one H100.", "HSE06-D3(BJ) single point of a molecule in the DFT code, with a search for lower electronic states (2 atoms): 35 s on 8 vCPUs (Intel Xeon).", "rev-vdW-DF2 single points on 6 structures in the DFT code, with a search for lower electronic states (112 atoms): 554 s on 16 vCPUs (Intel Xeon).", "optB88-vdW single points on 6 structures in the DFT code, with a search for lower electronic states (112 atoms): 244 s on 16 vCPUs (AMD EPYC).", "HSE06-D3(BJ) single points on 6 structures in the DFT code, with a search for lower electronic states (112 atoms): 854 s on 16 vCPUs (AMD EPYC).", "r²SCAN+rVV10 force constants by finite differences in the DFT code, 20 runs (105 to 112 atoms): 179 to 1,237 s each on 16 vCPUs (AMD EPYC, Intel Xeon).", "r²SCAN+rVV10 force constants by finite differences in the DFT code, 2 runs (2 to 7 atoms): 93 to 205 s each on 8 vCPUs (AMD EPYC, Intel Xeon).", "ωB97M-V single point, with a search for lower electronic states (105 atoms): 24 s on one H200.", "ωB97M-V single point of a molecule in the DFT code, with a search for lower electronic states (7 atoms): 12 s on one H200.", "HSE06-D3(BJ) single point, with a search for lower electronic states (112 atoms): 135 s on 16 vCPUs (AMD EPYC).", "ωB97M-V single point, with a search for lower electronic states (112 atoms): 2,251 s on 16 vCPUs (Intel Xeon)."]}